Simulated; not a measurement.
{"formula": "Ba2Zn3Ga5", "space_group": "P-4m2", "property": "orbital make-up of the electronic states", "method": {"name": "r²SCAN, with Löwdin's projections of the states", "program": "our DFT code", "known_error": "In our tests on 61 crystals, our DFT code and VASP agreed within 0.05 eV on a centre and 1 point on a share nine times in ten, but another choice of orbitals often changes a share by 10 to 60% of itself, and typically moves a centre by 0.1 eV, or by 0.3 for an early metal's d and 0.7 for a metal's p."}, "notes": ["Our DFT code projects the states on free atoms' orbitals, made orthogonal by Löwdin's method, and our own script averages over energy, so counts and shares are approximate.", "A shell's centre is the mean energy of the middle 80% of its filled states, over all its element's atoms, and its marks are the means around their 10% and 90% points. Its count includes its share of the bonds, so a formally empty shell has one too.", "In our tests against measurement (in arXiv:1505.05245 and arXiv:2007.11150), r²SCAN put the d states of Zn and Cd 1.6 to 3.2 eV too high.", "Energies are from the Fermi level, and states are counted down to −17 eV. A shell may have gaps between its marks, so its centre is a mean and needn't be a level. Weight in a distant band can pull a mark far out, and the centre too.", "Densities of states are of both spins, and are converged to about 5%, except beside narrow peaks and in dips. Those at the Fermi level are averaged over about 0.1 eV, so beside a steep edge they take in its tail.", "The rest of the states lies in shells that aren't named, such as most elements' outer s, or in no orbital, as between the atoms. Most metals' empty p shells aren't projected on, so their neighbours' counts and shares take in part of that weight.", "The empty d shell of Ba is projected on for the shares, and not for the counts.", "The d shell of Ba is wide enough to take in part of the neighbours' states, so its weight at the Fermi level can be too high.", "These states are calculated without spin–orbit coupling, which would split Ba 5p."], "values": {"filled_shells": {"Ba 5p": {"electrons_per_atom": 5.9, "centre_eV": -13.4, "lower_mark_eV": -13.6, "upper_mark_eV": -12.3}, "Zn 3d": {"electrons_per_atom": 10.0, "centre_eV": -7.31, "lower_mark_eV": -7.6, "upper_mark_eV": -6.9}, "Ga 4s": {"electrons_per_atom": 1.3, "centre_eV": -6.0, "lower_mark_eV": -9.0, "upper_mark_eV": -2.2}, "Ga 4p": {"electrons_per_atom": 2.5, "centre_eV": -2.78, "lower_mark_eV": -8.3, "upper_mark_eV": -0.5}}, "states_at_the_fermi_level_per_eV_per_atom": 0.4, "mean_states_per_eV_per_atom_in_ranges_from_the_fermi_level": {"−1.5 to 0 eV": 0.47, "−0.3 to 0 eV": 0.51, "0 to 0.3 eV": 0.35, "0 to 1.5 eV": 0.28}, "shares_at_the_fermi_level_percent": {"Ga 4p": 43, "Ba 5d": 29, "Ga 4s": 6, "Zn 3d": 1, "the rest": 21}, "states_at_the_fermi_level_per_eV_per_atom_of_its_element": {"Ba 5d": 0.57, "Zn 3d": 0.01, "Ga 4s": 0.048, "Ga 4p": 0.34}}, "structure": {"cell": {"a": 4.489, "c": 10.935}, "sites": [["Ba", "2g", 0, 0.5, 0.251], ["Zn", "1a", 0, 0, 0], ["Zn", "2g", 0, 0.5, 0.876], ["Ga", "1b", 0.5, 0.5, 0], ["Ga", "1c", 0.5, 0.5, 0.5], ["Ga", "1d", 0, 0, 0.5], ["Ga", "2g", 0, 0.5, 0.6335]], "relaxed_in": "r²SCAN", "starting_structure": "a calculated one from the Alexandria database"}, "ground_state": {"method": "r²SCAN", "program": "our DFT code", "energy_above_hull_meV_per_atom": 34, "magnetic_order": "none"}, "notes_on_the_results": {"notes": ["Within 1.5 eV of the Fermi level the density of states, per eV and atom and averaged over about 0.1 eV, is highest (0.59) at −0.85 eV. It stays above half of that from −2.38 to +0.62 eV, which reaches beyond those 1.5 eV. Within 1.5 eV of the Fermi level it is lowest (0.14) at +0.95 eV."]}, "run_times": {"this_property": ["Our DFT code, r²SCAN single point with density of states, 2 runs (10 atoms, 256 k-points, 1,350-point k-mesh for the density of states): 33 to 37 s each on 16 vCPUs (AMD EPYC).", "Of these, the runs added for the analysis of the shells (methods run: r²SCAN) used 8.8 vCPU-minutes.", "Of these, the runs added for the analysis of the Fermi level (methods run: r²SCAN) used 9.9 vCPU-minutes.", "A calculation may also rest on runs that weren't added for it."]}}